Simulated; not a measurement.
{"formula": "LiInUCl6", "space_group": "P-31c", "property": "magnetic ground state among collinear orders", "method": {"name": "r²SCAN+U (U = 1 eV on uranium)", "program": "dft", "known_error": "On oxides and halides of Ce and uranium we have tested it on only two measured magnets, which are too few to give its error."}, "notes": ["The moments are spins alone, and a site's is that within a sphere whose radius is about 0.4 of its atom's shortest bond.", "The values with spin–orbit coupling rest on a further run, with no atom moved and the spins started along c. All the others leave it out. A small change in an actinide's spin doesn't show that the coupling matters little.", "The moments on uranium are the spins alone, without the orbital moment, which opposes the spin and is usually as large or larger. The real moments on uranium, and their order, may be quite different, or they may vanish.", "In our tests on UO₂, CeO₂ and CeF₃, the gap in r²SCAN+U was about 1 to 3 eV too narrow (against the measured gaps in Chen and Kaltsoyannis, J. Phys. Chem. C 126, 11426, 2022; Lukens et al., Chemical Science, 2023; and Itoh et al., Journal of Luminescence, 2009).", "With spin–orbit coupling a gap in r²SCAN+U is usually too narrow, so it needn't be nearer the real one than the gap without."], "caution": "Some of these results are doubtful; see the notes after them.", "values": {"magnetic_order": "ferromagnetic", "kind_of_order_is_decided_in_this_method": false, "net_moment_μB_per_formula_unit": 2.0, "magnetisation_T": 0.085, "site_moments_μB": {"U": 1.89}, "with_spin_orbit": {"sizes_of_spin_moments_μB": {"U": 1.78}, "net_spin_moment_μB_per_formula_unit": 1.9}, "without_it_on_the_same_k_points": {"sizes_of_spin_moments_μB": {"U": 1.89}, "net_spin_moment_μB_per_formula_unit": 2.0}, "list_of_orders": [{"order": "parallel spins", "energy_meV_per_magnetic_atom": 0}, {"order": "spins opposed in none of the U–U pairs at 6.75 Å and half at 8.00 Å", "energy_meV_per_magnetic_atom": 0.0}, {"order": "spins opposed in none of the U–U pairs at 6.75 Å and all at 8.00 Å", "energy_meV_per_magnetic_atom": 0.0}, {"order": "spins opposed in 2/3 of the U–U pairs at 6.75 Å and 2/3 at 8.00 Å", "energy_meV_per_magnetic_atom": 0.3}]}, "structure": {"cell": {"a": 6.749, "c": 13.977}, "sites": [["Li", "2c", "1/3", "2/3", 0.25], ["In", "2b", 0, 0, 0], ["U", "2d", "2/3", "1/3", 0.25], ["Cl", "12i", 0.0041, 0.3697, 0.1419]], "relaxed_in": "r²SCAN+U (U = 1 eV on uranium)", "starting_structure": "a calculated one from the Alexandria database"}, "ground_state": {"method": "r²SCAN+U", "program": "dft", "energy_above_hull_meV_per_atom": 61}, "notes_on_the_results": {"notes": ["By their coarse meshes of k-points, the list's energies can be several meV off.", "The lowest orders that were compared lie within 1 meV per magnetic atom of each other, so in this method the crystal would order only below about 10 K, if at all, unless other pairs of spins couple more strongly.", "The magnetic order is undecided, since the lowest states are too close to rank with confidence. One of them has opposed spins and no net moment, and the values are for another.", "This is the lowest state found from seven collinear starts. The list's distances and energies, per U, are from rougher runs with fewer k-points, on the structure relaxed from parallel spins. The gap depends on the order: in r²SCAN+U and on the same k-points, another state, with opposed spins and no net moment, has a gap that is 0.12 eV wider. The list leaves out further states, from +0.3 up.", "The electrons with a U may settle in several states, and this is the lowest that a search found in this cell."]}}